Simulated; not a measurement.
{"formula": "CsK2BSe3", "space_group": "Pmmn", "property": "effective masses", "method": {"name": "r²SCAN+rVV10 without spin–orbit coupling or phonons, as the bare bands' conductivity masses, averaged over each edge's carriers at 300 K", "program": "The DFT code and BoltzTraP2 26.3.1", "known_error": "In our tests against HSE06 with spin–orbit coupling, r²SCAN's mean masses were 8% off for the electrons of 12 semiconductors and 13% off for the holes of nine, which were mostly too light."}, "notes": ["A carrier's mass is the harmonic mean over directions.", "The distance to the next band is the least at one k-point, among the states within 0.1 eV of the edge.", "Coordinates of k are in the reciprocal axes of the conventional cell.", "The remaining notes are on the crystal's structure and ground state.", "The gap in r²SCAN+rVV10 is typically 20 to 30% too narrow, by our tests."], "structure": {"origin_choice": 2, "cell": {"a": 7.699, "b": 8.194, "c": 7.698}, "sites": [["Cs", "2a", 0.25, 0.25, 0.0644], ["K", "4e", 0.25, 0.5301, 0.6114], ["B", "2b", 0.25, 0.75, 0.2035], ["Se", "2b", 0.25, 0.75, 0.9506], ["Se", "4f", 0.5292, 0.25, 0.6674]], "relaxed_in": "r²SCAN+rVV10", "starting_structure": "a calculated one, made by putting other elements into a structure from the Materials Project or the Crystallography Open Database and relaxing it with the learned potential PET-OMat"}, "values": {"electron_mass_mₑ": 0.45, "electron_masses_by_direction_mₑ": {"along c": 0.35, "along a": 0.43, "along b": 0.66}, "electron_density_of_states_mass_mₑ": 0.45, "effective_density_of_conduction_states_at_300_K_per_cm3": 7.5e+18, "conduction_bottom_at": "Γ", "distance_to_the_next_conduction_band_eV": 0.22, "hole_mass_mₑ": 1.4, "hole_masses_by_direction_mₑ": {"along a": 1.0, "along c": 1.2, "along b": 3.7}, "hole_density_of_states_mass_mₑ": 1.5, "effective_density_of_valence_states_at_300_K_per_cm3": 4.6e+19, "valence_top_at": "zone-boundary point k = (0, 0, 0.5)", "distance_to_the_next_valence_band_eV": 0.09}, "ground_state": {"method": "r²SCAN+rVV10", "program": "dft", "energy_above_hull_meV_per_atom": 53, "magnetic_order": "none"}, "run_times": {"this_property": ["r²SCAN+rVV10 single point with band energies, 5 runs (14 atoms, 3×3×3 k-mesh): from 12 s (bands at 30 k-points) to 62 s (bands at 320 k-points) on 16 vCPUs, summing to 2.9 min.", "BoltzTraP2, band interpolation and Boltzmann transport (14 atoms, 4 bands, 270 irreducible k-points): 3 s on 4 vCPUs (AMD EPYC).", "Together these used 47 vCPU-minutes."]}}